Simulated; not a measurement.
{"formula": "Zr6MoIn5", "space_group": "P2/m", "property": "orbital make-up of the electronic states", "method": {"name": "r²SCAN, with Löwdin's projections of the states", "program": "our DFT code", "known_error": "In our tests on 61 crystals, our DFT code and VASP agreed within 0.05 eV on a centre and 1 point on a share nine times in ten, but another choice of orbitals often changes a share by 10 to 60% of itself, and typically moves a centre by 0.1 eV, or by 0.3 for an early metal's d and 0.7 for a metal's p."}, "notes": ["Our DFT code projects the states on free atoms' orbitals, made orthogonal by Löwdin's method, and our own script averages over energy, so counts and shares are approximate.", "A shell's centre is the mean energy of the middle 80% of its filled states, over all its element's atoms, and its marks are the means around their 10% and 90% points. Its count includes its share of the bonds, so a formally empty shell has one too.", "Energies are from the Fermi level, and states are counted down to −17 eV. A shell may have gaps between its marks, so its centre is a mean and needn't be a level. Weight in a distant band can pull a mark far out, and the centre too.", "Densities of states are of both spins, and are converged to about 5%, except beside narrow peaks and in dips. Those at the Fermi level are averaged over about 0.1 eV, so beside a steep edge they take in its tail.", "The rest of the states lies in shells that aren't named, such as most elements' outer s, or in no orbital, as between the atoms. Most metals' empty p shells aren't projected on, so their neighbours' counts and shares take in part of that weight.", "These states are calculated without spin–orbit coupling, which would split In 5p."], "values": {"filled_shells": {"Zr 4d": {"electrons_per_atom": 3.1, "centre_eV": -1.61, "lower_mark_eV": -4.5, "upper_mark_eV": -0.3}, "Mo 4d": {"electrons_per_atom": 5.3, "centre_eV": -1.5, "lower_mark_eV": -2.9, "upper_mark_eV": -0.6}, "In 5s": {"electrons_per_atom": 1.1, "centre_eV": -6.11, "lower_mark_eV": -8.0, "upper_mark_eV": -3.1}, "In 5p": {"electrons_per_atom": 2.3, "centre_eV": -2.55, "lower_mark_eV": -6.0, "upper_mark_eV": -0.7}}, "states_at_the_fermi_level_per_eV_per_atom": 0.7, "mean_states_per_eV_per_atom_in_ranges_from_the_fermi_level": {"−1.5 to 0 eV": 0.91, "−0.3 to 0 eV": 0.73, "0 to 0.3 eV": 0.55, "0 to 1.5 eV": 0.57}, "shares_at_the_fermi_level_percent": {"Zr 4d": 74, "In 5p": 13, "Mo 4d": 7, "In 5s": 1, "the rest": 5}, "states_at_the_fermi_level_per_eV_per_atom_of_its_element": {"Zr 4d": 1.04, "Mo 4d": 0.58, "In 5s": 0.02, "In 5p": 0.22}}, "structure": {"cell": {"a": 5.288, "b": 6.377, "c": 7.63, "beta": 94.26}, "sites": [["Zr", "2i", 0, 0.2438, 0], ["Zr", "4o", 0.3484, 0.2437, 0.6794], ["Mo", "1d", 0.5, 0, 0], ["In", "1e", 0.5, 0.5, 0], ["In", "2m", 0.1657, 0, 0.3319], ["In", "2n", 0.1582, 0.5, 0.3419]], "relaxed_in": "r²SCAN", "starting_structure": "a calculated one from the Alexandria database"}, "ground_state": {"method": "r²SCAN", "program": "our DFT code", "energy_above_hull_meV_per_atom": 46, "magnetic_order": "none"}, "notes_on_the_results": {"notes": ["Within 1.5 eV of the Fermi level the density of states, per eV and atom and averaged over about 0.1 eV, is highest (1.11) at −0.85 eV. It stays above half of that from −2.83 to +0.13 eV, which reaches beyond those 1.5 eV. Within 1.5 eV of the Fermi level it is lowest (0.49) at +0.25 eV."]}, "run_times": {"this_property": ["Our DFT code, r²SCAN single point with density of states (12 atoms, 210 k-points, 1,287-point k-mesh for the density of states): 53 s on 16 vCPUs (AMD EPYC)."]}}